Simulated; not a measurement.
{"formula": "Hg5In4Cl4", "space_group": "C2/m", "property": "electric field gradients and quadrupole couplings", "method": {"name": "r²SCAN+rVV10", "program": "dft", "known_error": "These runs use's own PAW data, which differ from the ground state's."}, "notes": ["The gradients are for atoms at rest. Vzz is the tensor's principal value of largest size. A coupling is the size of eQVzz/h, for the isotope's tabulated quadrupole moment Q (Stone, IAEA, INDC(NDS)-0833, 2021). A site's number counts its element's sites in the structure's order.", "Spin–orbit coupling is left out, which can move the gradients at and beside Hg and In. In our tests it moved some heavy elements' by next to nothing, and Bi's in Bi₂Se₃ by over half."], "caution": "Some of these results are doubtful; see the notes after them.", "structure": {"cell": {"a": 15.611, "b": 3.875, "c": 13.095, "beta": 115.7}, "sites": [["Hg", "2a", 0, 0, 0], ["Hg", "4i", 0.3448, 0, 0.0376], ["Hg", "4i", 0.3699, 0, 0.8212], ["In", "4i", 0.1263, 0, 0.3538], ["In", "4i", 0.305, 0, 0.2403], ["Cl", "4i", 0.0555, 0, 0.6707], ["Cl", "4i", 0.3435, 0, 0.4846]], "relaxed_in": "r²SCAN+rVV10", "starting_structure": "a calculated one from the Alexandria database"}, "values": {"sites": {"Hg1": {"Vzz_1e21_V_per_m2": 15.0, "asymmetry": 0.14, "Vzz_axis": "at 85° to its shortest bond (to Hg)", "isotope": "201Hg", "quadrupole_coupling_size_MHz": 141, "highest_NQR_line_MHz": 70.6}, "Hg2": {"Vzz_1e21_V_per_m2": -15.0, "asymmetry": 0.13, "Vzz_axis": "at 12° to its shortest bond (to In)", "isotope": "201Hg", "quadrupole_coupling_size_MHz": 140, "highest_NQR_line_MHz": 70.3}, "Hg3": {"Vzz_1e21_V_per_m2": -7.61, "asymmetry": 0.27, "Vzz_axis": "at 25° to its shortest bond (to Hg)", "isotope": "201Hg", "quadrupole_coupling_size_MHz": 71.2, "highest_NQR_line_MHz": 36.0}, "In1": {"Vzz_1e21_V_per_m2": -7.04, "asymmetry": 0.83, "isotope": "115In", "quadrupole_coupling_size_MHz": 131, "highest_NQR_line_MHz": 20.6}, "In2": {"Vzz_1e21_V_per_m2": -3.88, "asymmetry": 0.3, "isotope": "115In", "quadrupole_coupling_size_MHz": 72.5, "highest_NQR_line_MHz": 12.0}, "Cl1": {"Vzz_1e21_V_per_m2": -9.03, "asymmetry": 0.79, "isotope": "35Cl", "quadrupole_coupling_size_MHz": 17.8, "highest_NQR_line_MHz": 9.81}, "Cl2": {"Vzz_1e21_V_per_m2": -7.02, "asymmetry": 0.63, "isotope": "35Cl", "quadrupole_coupling_size_MHz": 13.9, "highest_NQR_line_MHz": 7.38}}}, "ground_state": {"method": "r²SCAN+rVV10", "program": "dft", "energy_above_hull_meV_per_atom": 61, "magnetic_order": "none"}, "notes_on_the_results": {"notes": ["At In1, In2, Cl1 and Cl2, a coarser mesh of k-points may change the gradient by up to a quarter, or by 0.04 × 10²¹ V/m² where it is small.", "We haven't compared a gradient at Hg1, Hg2 and Hg3 with measurement, so the known error doesn't cover it.", "Where the asymmetry is near 1, Vzz's sign and axis say little."]}, "run_times": {"this_property": ["r²SCAN+rVV10 single point with electric field gradients (13 atoms, 576 k-points): 79 s on 16 vCPUs (Intel Xeon).", "r²SCAN+rVV10 single point with electric field gradients on a coarser k-mesh as a check (13 atoms, 300 k-points): 1.8 min on 4 vCPUs (Intel Xeon).", "Together these used 28 vCPU-minutes."]}}